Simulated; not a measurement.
{"formula": "Mg11Cu4Zn9", "space_group": "Cmmm", "property": "orbital make-up of the electronic states", "method": {"name": "r²SCAN, with Löwdin's projections of the states", "program": "our DFT code", "known_error": "In our tests on 61 crystals, our DFT code and VASP agreed within 0.05 eV on a centre and 1 point on a share nine times in ten, but another choice of orbitals often changes a share by 10 to 60% of itself, and typically moves a centre by 0.1 eV, or by 0.3 for an early metal's d and 0.7 for a metal's p."}, "notes": ["Our DFT code projects the states on free atoms' orbitals, made orthogonal by Löwdin's method, and our own script averages over energy, so counts and shares are approximate.", "A shell's centre is the mean energy of the middle 80% of its filled states, over all its element's atoms, and its marks are the means around their 10% and 90% points. Its count includes its share of the bonds, so a formally empty shell has one too.", "In our tests against measurement (in arXiv:1505.05245 and arXiv:2007.11150), r²SCAN put the d states of Zn and Cd 1.6 to 3.2 eV too high.", "Energies are from the Fermi level, and states are counted down to −12 eV, or −17 for Zn 3d. A shell may have gaps between its marks, so its centre is a mean and needn't be a level. Weight in a distant band can pull a mark far out, and the centre too.", "Densities of states are of both spins, and are converged to about 5%, except beside narrow peaks and in dips. Those at the Fermi level are averaged over about 0.1 eV, so beside a steep edge they take in its tail."], "caution": "Some of these results are doubtful; see the notes after them.", "structure": {"cell": {"a": 12.938, "b": 19.501, "c": 3.168}, "sites": [["Mg", "2a", 0, 0, 0], ["Mg", "4g", 0.301, 0, 0], ["Mg", "4i", 0, 0.1606, 0], ["Mg", "4i", 0, 0.3696, 0], ["Mg", "8p", 0.2341, 0.1748, 0], ["Cu", "8q", 0.1519, 0.3998, 0.5], ["Zn", "2c", 0.5, 0, 0.5], ["Zn", "8q", 0.1028, 0.2669, 0.5], ["Zn", "8q", 0.1481, 0.0698, 0.5]], "relaxed_in": "r²SCAN", "starting_structure": "a calculated one from the Alexandria database"}, "values": {"filled_shells": {"Cu 3d": {"electrons_per_atom": 9.9, "centre_eV": -3.5, "lower_mark_eV": -4.0, "upper_mark_eV": -2.9}, "Zn 3d": {"electrons_per_atom": 10.0, "centre_eV": -7.58, "lower_mark_eV": -7.8, "upper_mark_eV": -7.4}}, "states_at_the_fermi_level_per_eV_per_atom": 0.29, "mean_states_per_eV_per_atom_in_ranges_from_the_fermi_level": {"−1.5 to 0 eV": 0.31, "−0.3 to 0 eV": 0.29, "0 to 0.3 eV": 0.27, "0 to 1.5 eV": 0.29}, "shares_at_the_fermi_level_percent": {"Cu 3d": 3, "Zn 3d": 1, "the rest": 97}, "states_at_the_fermi_level_per_eV_per_atom_of_its_element": {"Cu 3d": 0.047, "Zn 3d": 0.005}}, "ground_state": {"method": "r²SCAN", "program": "our DFT code", "energy_above_hull_meV_per_atom": 96, "magnetic_order": "none"}, "notes_on_the_results": {"notes": ["Within 1.5 eV of the Fermi level the density of states, per eV and atom and averaged over about 0.1 eV, is highest (0.35) at the lower end of that range. Within 1.5 eV of the Fermi level it is lowest (0.27) at +0.05 eV.", "The rest of the states lies in shells that aren't named, such as most elements' outer s, or in no orbital, as between the atoms. At the Fermi level it is so large that the named shells are a poor description. Most metals' empty p shells aren't projected on, so their neighbours' counts and shares take in part of that weight."]}, "run_times": {"this_property": ["Our DFT code, r²SCAN single point with density of states (24 atoms, 176 k-points, 756-point k-mesh for the density of states): 2.0 min on 16 vCPUs (Intel Xeon)."]}}